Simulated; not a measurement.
{"formula": "Hf2FePtBi2", "space_group": "I-42d", "property": "band gap under pressure", "method": {"name": "r²SCAN, from cells of slightly less and more volume with the shape and atoms relaxed, at 0 K", "program": "dft", "known_error": "In our tests of r²SCAN on nine mostly stiff crystals without moments, the gap's dE/d ln V was on average 1.0 eV from the measured one and its dE/dP 7 meV per GPa, though a soft crystal's error per GPa can be many times that."}, "notes": ["The slopes leave out spin–orbit coupling, which can change them.", "The remaining notes are on the crystal's structure and ground state.", "r²SCAN puts the magnetic metals Cr, Fe and Co too low in energy beside many of their compounds, so one that has been made can seem unstable, most of all where that element is among its competing phases.", "Without spin–orbit coupling, the gap in r²SCAN of a compound of Pb, Bi or Po can be far wider than the real one, as it is in PbTe and Bi₂Te₃."], "structure": {"cell": {"a": 6.345, "c": 12.552}, "sites": [["Hf", "8d", 0.2452, 0.25, 0.125], ["Fe", "4a", 0, 0, 0], ["Pt", "4b", 0, 0, 0.5], ["Bi", "8d", 0.773, 0.25, 0.125]], "relaxed_in": "r²SCAN", "starting_structure": "a calculated one from the Open Quantum Materials Database"}, "values": {"gap_slope_with_pressure_meV_per_GPa": 55.4, "gap_slope_with_log_volume_eV": -7.49, "least_direct_gap_slope_with_log_volume_eV": -7.99, "hydrostatic_bulk_modulus_GPa": 135}, "ground_state": {"method": "r²SCAN", "program": "dft", "energy_above_hull_meV_per_atom": 111, "band_gap_eV": 0.33, "band_gap_with_spin_orbit_eV": 0.34, "magnetic_order": "none"}, "notes_on_the_results": {"notes": ["With 1% less and more volume (steps of 0.01 in ln V), and the shape and atoms relaxed, the pressure changes by +1.38 and −1.32 GPa, which is a bulk modulus of 135 GPa. Each 1% of volume changes a by 0.33% and c by 0.34%.", "The r²SCAN gap changes by +76 meV when squeezed and by −74 meV when stretched, so dE/d ln V is −7.49 eV and dE/dP is 55.4 meV per GPa.", "The least direct gap changes by +81 meV when squeezed and by −79 meV when stretched, so its dE/d ln V is −7.99 eV and its dE/dP is 59.1 meV per GPa."]}, "run_times": {"this_property": ["r²SCAN relaxation in a fixed cell, 5 runs (12 atoms, 147 k-points): from 6 s (1 step) to 33 s (4 steps) on 16 vCPUs, summing to 73 s.", "r²SCAN single point with band energies, 3 runs (12 atoms, 5×5×5 k-mesh): from 16 s (bands at 31 k-points) to 36 s (bands at 32 k-points) on 4 vCPUs, summing to 86 s.", "Together these used 25 vCPU-minutes."]}}